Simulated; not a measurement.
{"formula": "MgCrRh14", "space_group": "P4/mmm", "property": "electric field gradients and quadrupole couplings", "method": {"name": "r²SCAN", "program": "dft", "known_error": "In our tests on 74 crystals, none a known magnet or with a U, 83 quadrupole couplings lay typically 10% from the measured ones, but small ones can be far off, and in four salts with nearly degenerate d orbitals Fe's Mössbauer splittings were mostly 1.6 to 3 times too large."}, "notes": ["The gradients are for atoms at rest. Vzz is the tensor's principal value of largest size. A coupling is the size of eQVzz/h, for the isotope's tabulated quadrupole moment Q (Stone, IAEA, INDC(NDS)-0833, 2021). A site's number counts its element's sites in the structure's order.", "The gradients are those of the magnetic state, whose order, uneven filling of the orbitals or slight distortion can give a site a gradient or an asymmetry that the structure's symmetry forbids. Where it makes a site's atoms differ, the largest is given. An NQR line leaves out the hyperfine field of that order, which would split it.", "The remaining notes are on the crystal's structure and ground state.", "r²SCAN puts the magnetic metals Cr, Fe and Co too low in energy beside many of their compounds, so one that has been made can seem unstable, most of all where that element is among its competing phases.", "r²SCAN can give a metal moments that are too large, or that the real one lacks, and can choose the wrong order."], "caution": "Some of these results are doubtful; see the notes after them.", "values": {"sites": {"Mg": {"Vzz_1e21_V_per_m2": 0.08, "asymmetry": 0.0, "Vzz_axis": "along c", "isotope": "25Mg", "quadrupole_coupling_size_MHz": 0.383, "highest_NQR_line_MHz": 0.115}, "Cr": {"Vzz_1e21_V_per_m2": null}, "Rh1": {"Vzz_1e21_V_per_m2": null}, "Rh2": {"Vzz_1e21_V_per_m2": 1.08, "asymmetry": 0.0}, "Rh3": {"Vzz_1e21_V_per_m2": -1.03, "asymmetry": 0.25}, "Rh4": {"Vzz_1e21_V_per_m2": 4.73, "asymmetry": 0.35}, "Rh5": {"Vzz_1e21_V_per_m2": 1.35, "asymmetry": 0.68}}}, "structure": {"cell": {"a": 5.376, "c": 7.639}, "sites": [["Mg", "1a", 0, 0, 0], ["Cr", "1c", 0.5, 0.5, 0], ["Rh", "1b", 0, 0, 0.5], ["Rh", "1d", 0.5, 0.5, 0.5], ["Rh", "2e", 0, 0.5, 0.5], ["Rh", "2f", 0, 0.5, 0], ["Rh", "8r", 0.2523, 0.2523, 0.2526]], "relaxed_in": "r²SCAN", "starting_structure": "a calculated one from the Alexandria database"}, "ground_state": {"method": "r²SCAN", "program": "dft", "energy_above_hull_meV_per_atom": 25, "magnetic_order": "antiferromagnetic"}, "notes_on_the_results": {"notes": ["In 10²¹ V/m², Vzz comes out as −0.02 (asymmetry 0.00) at Cr and −0.21 (asymmetry 0.00) at Rh1. That isn't given as a value, since it changes much with the k-points.", "At Rh2, Rh3, Rh4 and Rh5, a coarser mesh of k-points may change the gradient by up to a quarter, or by 0.04 × 10²¹ V/m² where it is small."]}, "run_times": {"this_property": ["r²SCAN single point with electric field gradients, 2 runs (32 atoms, spin-polarised): 27 s (128 k-points) and 2.1 min (256 k-points) on 16 vCPUs."]}}